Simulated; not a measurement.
{"material": "amorphous SiO₂/largely crystalline HfO₂ with an oxide layer of 50% Gd and 50% Ta", "family": "dipole layers between amorphous silica and largely crystalline hafnia", "design": {"dopant": "Gd", "codopant": "Ta", "share": 50}, "added_cations_1e14_per_cm2": {"Gd": 3.63, "Ta": 3.63}, "method": "Learned potentials made this structure. NEP89 quenched the two films, and PET-MAD relaxed them, and then, with every mass set to 25 u, melted the middle of the stack at 5000 K, held it at 3200 K for 4.5 ps, cooled it to 1400 K in 9 ps and then to 100 K, and relaxed it. r²SCAN in VASP at 420 eV (PAW, Γ point, dipole correction) then relaxed it for up to 12 steps, towards 0.12 eV/Å. Atoms tagged 0 stayed where the potentials put them, and those tagged 2 moved as one body. A threshold shift is the vacuum step of a blank, which is the same stack with a layer of HfO₂, less this stack's. The learned potential is poor for open 4f shells, so it melted Y in place of Gd, and only the DFT relaxation tells the two apart. There Gd is trivalent, with its 4f electrons held in the core, so their levels are left out of the gap. Our DFT code has no PAW file of Eu, Gd or Yb with 4f in the core, so VASP calculated these cells. The undoped ones are our DFT code's.", "check_against_measurements": "This method missed its check: for six elements, differences between mean shifts were 0.32 V off, where 0.25 was allowed and predicting no change gives 0.44. That supports a large change's direction, and not its size. The other quantities are unchecked. Measured with Gd alone, in other stacks: about −0.35 V from a cap of unknown dose, though +0.11 V without the gate's silicon overlayer (Caraveo-Frescas et al., Applied Physics Letters, 2012).", "limits": "There is no silicon channel, gate metal or fixed charge, and the layer was put at the interface by hand. The potentials have no explicit long-range electrostatics. PET-MAD's energies favour large dipoles more than r²SCAN's do, so it probably exaggerates differences between layers. The slab's free faces can set its gap. The melt's height is fixed by an assumed volume for each oxide, which the added thickness mostly repeats.", "note": "This is one small glass. Its step scatters from glass to glass by 0.6 to 1.2 V, depending on the layer, so only the mean of many is a prediction. A state's shares are of its weight inside VASP's PAW spheres, and another division would give other shares.", "zero_of_the_shifts": "The blank only adds HfO₂ to HfO₂, which should shift nothing, yet its vacuum step lies 0.26 ± 0.05 V from that of the stack with no layer, for an unknown cause. So the zero of these shifts is unsure by about that much, and those from the blank were mostly more negative than the measured ones. This layer's mean shift is negative from the blank and positive from the stack with no layer, so the calculation doesn't show which way it moves a threshold.", "threshold_shift_of_all_cells_V": {"mean": -0.164, "standard_error": 0.07, "cells": 128, "mean_from_the_stack_with_no_layer": 0.1}, "r2SCAN": {"vacuum_step_hafnia_less_silica_eV": -1.256, "slab_gap_eV": 3.745, "highest_filled_state_shares": {"O": 0.94, "Si": 0.0, "Hf": 0.0, "Gd": 0.05, "Ta": 0.0}, "lowest_empty_state_shares": {"O": 0.16, "Si": 0.0, "Hf": 0.18, "Gd": 0.06, "Ta": 0.6}, "threshold_shift_V": -0.126, "largest_force_left_eV_per_angstrom": 0.151, "dopants": {"Gd": {"effective_coordination_number": 5.16, "oxygen_bond_angstrom": 2.29, "share_of_its_oxygens_on_Si": 0.11, "share_of_its_oxygens_on_Hf": 0.58}, "Ta": {"effective_coordination_number": 5.03, "oxygen_bond_angstrom": 1.937, "share_of_its_oxygens_on_Si": 0.1, "share_of_its_oxygens_on_Hf": 0.55}}, "Si_O_Si_bridges": 46, "oxygens_on_one_Si": 4, "O_O_bonds": 0}, "structure_from_the_learned_potentials": {"cell_angstrom": [10.5, 10.5, 30.0], "elements": "O O O O O O O O Si O Si O O O Si O Si O O Si O Si O O Si Si Si O O O Si O O O Si O Si O O O Si O O O O O O O O Si Si Si Si O Si O O O O Si O O Si O Si O Si O O O Si Si Hf O O Hf Hf O O O O Hf O O O O O Hf O Hf O O O O Hf O O Hf O Hf O Hf O O O O O O Hf O O O O Hf Hf Hf O Hf O O Hf O O O Hf O Hf O O O Hf Hf O O Hf O Hf O O O Hf O Hf O O O Gd O Ta O O O Gd O O O O O Ta O O Gd Ta Ta Gd O O O", "tags": "001010101101101100101000000111100101010101101000101000101111001110101011212122221212212111121121211212122211222212112122112122122122112111121211111111111111111111111111", "positions_angstrom": [[5.346, 7.885, 5.723], [6.791, 5.822, 6.123], [8.638, 9.954, 10.158], [0.037, 2.566, 6.939], [6.606, 6.22, 12.047], [3.437, 4.273, 8.357], [9.202, 5.841, 12.757], [1.665, 0.792, 5.97], [3.875, 9.098, 11.442], [7.506, 1.852, 10.496], [1.586, 2.216, 6.733], [7.205, 4.432, 10.077], [10.371, 8.546, 11.468], [2.336, 8.826, 7.469], [8.454, 0.948, 9.571], [1.663, 3.178, 10.174], [7.77, 0.373, 6.571], [4.191, 5.452, 6.099], [7.653, 3.828, 12.524], [1.474, 7.513, 7.945], [5.632, 2.655, 11.859], [8.383, 5.905, 6.393], [7.542, 0.557, 8.167], [5.347, 9.317, 7.919], [9.937, 8.491, 6.182], [5.214, 8.133, 9.034], [2.143, 9.734, 6.108], [1.031, 6.198, 11.762], [5.079, 8.378, 12.301], [3.955, 8.525, 9.927], [0.485, 2.397, 11.011], [5.153, 6.782, 8.118], [8.458, 3.424, 8.258], [3.3, 2.331, 12.673], [2.932, 2.97, 9.172], [4.223, 0.18, 11.478], [5.375, 6.476, 6.521], [7.801, 8.495, 12.214], [8.534, 5.994, 8.018], [1.011, 1.375, 12.164], [9.028, 3.075, 6.76], [3.937, 0.942, 16.753], [9.699, 5.281, 10.111], [8.937, 9.77, 6.272], [2.42, 8.524, 11.869], [9.098, 7.178, 5.646], [3.725, 9.862, 5.667], [1.899, 6.135, 7.166], [9.957, 1.666, 9.922], [8.52, 4.809, 9.128], [6.468, 7.772, 11.67], [2.922, 4.879, 6.927], [5.168, 9.394, 6.29], [10.449, 7.977, 7.637], [9.018, 9.406, 11.623], [0.84, 8.941, 5.404], [6.449, 7.96, 10.058], [10.397, 3.638, 11.905], [8.991, 0.152, 12.675], [2.086, 1.515, 13.444], [6.382, 10.398, 5.857], [2.355, 1.893, 8.119], [1.219, 7.697, 11.137], [4.1, 2.286, 9.992], [6.98, 3.216, 11.172], [8.192, 1.866, 6.063], [4.299, 1.816, 11.531], [2.261, 3.598, 6.135], [1.516, 7.42, 9.561], [8.988, 4.465, 5.908], [10.242, 5.222, 11.65], [7.648, 5.381, 12.963], [3.964, 2.346, 24.171], [10.027, 5.751, 18.962], [2.675, 4.099, 24.541], [5.602, 7.633, 19.284], [1.298, 4.098, 23.071], [0.176, 9.348, 22.775], [7.956, 5.841, 22.581], [7.951, 9.343, 22.58], [6.868, 5.873, 19.03], [3.961, 9.346, 24.172], [9.291, 7.69, 20.468], [5.429, 5.847, 22.774], [5.115, 7.596, 24.592], [2.015, 4.825, 18.777], [2.702, 9.346, 22.589], [5.624, 4.112, 19.172], [4.255, 6.128, 18.536], [3.017, 2.461, 20.404], [9.456, 9.736, 18.74], [7.92, 7.594, 24.533], [4.083, 0.74, 20.261], [0.204, 3.685, 17.266], [1.298, 7.599, 23.073], [6.726, 2.352, 18.967], [2.67, 0.596, 24.543], [3.065, 9.442, 20.371], [1.507, 7.442, 20.704], [3.966, 5.846, 24.169], [4.166, 2.729, 18.609], [6.55, 4.097, 23.066], [1.518, 9.549, 19.04], [10.361, 7.598, 24.596], [5.117, 4.096, 24.594], [2.672, 7.599, 24.545], [6.795, 7.573, 20.982], [1.472, 4.018, 20.953], [9.209, 9.346, 24.164], [2.706, 5.85, 22.588], [0.179, 2.348, 22.775], [5.425, 9.348, 22.776], [9.46, 2.228, 18.902], [9.211, 2.347, 24.165], [8.021, 9.086, 17.213], [0.292, 0.66, 19.483], [5.112, 0.597, 24.596], [5.162, 0.785, 18.299], [7.919, 0.599, 24.529], [10.359, 0.597, 24.593], [0.231, 7.904, 18.953], [6.827, 4.064, 20.9], [7.922, 4.099, 24.542], [4.442, 9.301, 18.751], [6.542, 0.598, 23.064], [7.953, 2.355, 22.581], [8.163, 9.452, 20.559], [0.182, 5.849, 22.78], [10.364, 4.095, 24.595], [1.647, 0.656, 20.993], [1.296, 0.598, 23.071], [9.211, 5.845, 24.167], [9.325, 4.05, 20.589], [1.619, 7.129, 17.687], [6.545, 7.598, 23.063], [9.532, 7.69, 17.263], [2.867, 5.868, 20.369], [6.995, 9.079, 18.997], [4.071, 7.606, 20.641], [2.704, 2.344, 22.589], [8.304, 5.876, 20.474], [5.426, 2.348, 22.776], [8.058, 2.265, 20.524], [9.408, 0.618, 20.914], [2.145, 5.21, 15.933], [6.131, 0.096, 14.155], [2.363, 2.978, 16.696], [8.483, 4.966, 16.535], [6.699, 5.726, 16.281], [7.142, 5.685, 14.455], [6.663, 7.548, 16.917], [3.514, 8.079, 15.883], [4.205, 10.014, 15.127], [2.65, 0.073, 13.881], [8.305, 1.992, 15.069], [6.874, 0.575, 20.958], [6.251, 4.044, 17.164], [1.693, 2.327, 14.79], [7.932, 0.39, 14.261], [4.818, 5.702, 15.927], [4.128, 4.242, 20.64], [8.141, 2.79, 17.04], [0.318, 3.966, 19.229], [3.261, 6.503, 16.754], [0.011, 5.79, 16.599], [1.558, 2.21, 18.921], [8.62, 9.581, 15.362], [6.835, 0.374, 17.148]]}, "structure_after_r2SCAN": {"cell_angstrom": [10.5, 10.5, 30.0], "elements": "O O O O O O O O Si O Si O O O Si O Si O O Si O Si O O Si Si Si O O O Si O O O Si O Si O O O Si O O O O O O O O Si Si Si Si O Si O O O O Si O O Si O Si O Si O O O Si Si Hf O O Hf Hf O O O O Hf O O O O O Hf O Hf O O O O Hf O O Hf O Hf O Hf O O O O O O Hf O O O O Hf Hf Hf O Hf O O Hf O O O Hf O Hf O O O Hf Hf O O Hf O Hf O O O Hf O Hf O O O Gd O Ta O O O Gd O O O O O Ta O O Gd Ta Ta Gd O O O", "tags": "001010101101101100101000000111100101010101101000101000101111001110101011212122221212212111121121211212122211222212112122112122122122112111121211111111111111111111111111", "positions_angstrom": [[5.346, 7.885, 5.723], [6.791, 5.822, 6.123], [8.636, 9.898, 10.131], [0.037, 2.566, 6.939], [6.586, 6.195, 12.134], [3.437, 4.273, 8.357], [9.231, 5.784, 12.666], [1.665, 0.792, 5.97], [3.832, 9.068, 11.428], [7.59, 1.838, 10.533], [1.586, 2.216, 6.733], [7.242, 4.426, 10.12], [10.32, 8.335, 11.373], [2.336, 8.826, 7.469], [8.473, 0.907, 9.57], [1.67, 3.148, 10.186], [7.77, 0.373, 6.571], [4.191, 5.452, 6.099], [7.635, 3.796, 12.583], [1.474, 7.513, 7.945], [5.656, 2.606, 11.825], [8.383, 5.905, 6.393], [7.542, 0.557, 8.167], [5.347, 9.317, 7.919], [9.937, 8.491, 6.182], [5.214, 8.133, 9.034], [2.143, 9.734, 6.108], [1.097, 6.06, 11.744], [5.023, 8.334, 12.321], [3.941, 8.475, 9.919], [0.513, 2.3, 10.988], [5.153, 6.782, 8.118], [8.458, 3.424, 8.258], [3.33, 2.203, 12.641], [2.932, 2.97, 9.172], [4.276, 0.129, 11.355], [5.375, 6.476, 6.521], [7.764, 8.481, 12.216], [8.534, 5.994, 8.018], [1.076, 1.239, 12.087], [9.028, 3.075, 6.76], [4.154, 0.476, 16.663], [9.759, 5.204, 10.068], [8.937, 9.77, 6.272], [2.381, 8.452, 11.817], [9.098, 7.178, 5.646], [3.725, 9.862, 5.667], [1.899, 6.135, 7.166], [9.999, 1.585, 9.877], [8.52, 4.809, 9.128], [6.426, 7.732, 11.702], [2.922, 4.879, 6.927], [5.168, 9.394, 6.29], [10.449, 7.977, 7.637], [9.038, 9.282, 11.561], [0.84, 8.941, 5.404], [6.421, 7.922, 10.089], [10.387, 3.524, 11.892], [9.169, -0.026, 12.656], [2.169, 1.276, 13.358], [6.382, 10.398, 5.857], [2.355, 1.893, 8.119], [1.223, 7.565, 11.105], [4.12, 2.288, 9.961], [7.019, 3.189, 11.202], [8.192, 1.866, 6.063], [4.339, 1.76, 11.477], [2.261, 3.598, 6.135], [1.538, 7.332, 9.538], [8.988, 4.465, 5.908], [10.281, 5.114, 11.61], [7.691, 5.359, 12.989], [4.276, 1.885, 24.048], [10.278, 5.318, 18.857], [2.987, 3.638, 24.418], [5.878, 7.217, 19.161], [1.61, 3.637, 22.948], [0.488, 8.887, 22.651], [8.268, 5.38, 22.457], [8.262, 8.882, 22.456], [7.15, 5.402, 18.855], [4.272, 8.885, 24.048], [9.553, 7.254, 20.336], [5.741, 5.386, 22.65], [5.427, 7.135, 24.469], [2.292, 4.398, 18.656], [3.014, 8.885, 22.465], [5.885, 3.629, 19.092], [4.499, 5.712, 18.449], [3.282, 1.996, 20.3], [9.705, 9.312, 18.617], [8.232, 7.134, 24.409], [4.341, 0.27, 20.144], [0.43, 3.268, 17.188], [1.61, 7.138, 22.95], [6.983, 1.885, 18.905], [2.982, 0.135, 24.419], [3.326, 8.971, 20.249], [1.792, 6.976, 20.574], [4.278, 5.385, 24.046], [4.436, 2.253, 18.527], [6.861, 3.637, 22.943], [1.759, 9.09, 18.951], [10.673, 7.138, 24.473], [5.428, 3.636, 24.47], [2.984, 7.138, 24.421], [7.083, 7.081, 20.846], [1.749, 3.544, 20.836], [9.521, 8.885, 24.04], [3.018, 5.389, 22.464], [0.49, 1.887, 22.652], [5.737, 8.887, 22.653], [9.744, 1.789, 18.845], [9.523, 1.886, 24.041], [8.24, 8.673, 17.149], [0.564, 0.212, 19.381], [5.424, 0.136, 24.472], [5.397, 0.322, 18.19], [8.231, 0.138, 24.405], [10.671, 0.136, 24.469], [0.47, 7.46, 18.826], [7.108, 3.63, 20.788], [8.234, 3.638, 24.418], [4.671, 8.844, 18.631], [6.854, 0.137, 22.94], [8.265, 1.894, 22.457], [8.452, 9.022, 20.453], [0.493, 5.388, 22.656], [10.675, 3.635, 24.471], [1.926, 0.207, 20.877], [1.608, 0.137, 22.948], [9.522, 5.384, 24.043], [9.584, 3.623, 20.497], [1.832, 6.705, 17.549], [6.857, 7.137, 22.939], [9.705, 7.239, 17.192], [3.163, 5.434, 20.25], [7.215, 8.73, 18.942], [4.357, 7.166, 20.53], [3.016, 1.883, 22.466], [8.567, 5.441, 20.348], [5.738, 1.887, 22.652], [8.34, 1.817, 20.425], [9.694, 0.159, 20.808], [2.398, 4.769, 15.817], [6.249, -0.156, 14.036], [2.629, 2.556, 16.65], [8.686, 4.501, 16.366], [6.926, 5.348, 16.345], [7.359, 5.693, 14.521], [6.802, 7.181, 16.99], [3.708, 7.619, 15.714], [4.346, 9.608, 14.938], [2.808, -0.179, 13.671], [8.509, 1.603, 14.988], [7.175, 0.134, 20.87], [6.472, 3.586, 17.103], [1.78, 1.942, 14.772], [8.065, 0.007, 14.227], [5.076, 5.245, 15.869], [4.383, 3.788, 20.523], [8.395, 2.357, 16.971], [0.576, 3.542, 19.138], [3.494, 6.063, 16.647], [0.222, 5.36, 16.415], [1.825, 1.76, 18.817], [8.725, 9.115, 15.272], [7.058, -0.045, 17.034]]}, "run_times": ["melt and quench of 2 cells with the learned potential PET-MAD, 64 runs (168 atoms): 2,312 to 5,656 s each on 4 vCPUs (AMD EPYC, Intel Xeon).", "r²SCAN relaxation in VASP, 128 runs (168 atoms): 1,260 to 5,704 s each on 16 vCPUs (AMD EPYC, Intel Xeon).", "HSE06 single point in VASP, 4 runs (168 atoms): 2,047 to 4,325 s each on 16 vCPUs (AMD EPYC)."]}